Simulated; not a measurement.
{"formula": "Nb4VW3", "space_group": "Pmmn", "property": "relaxed structure and formation energy", "method": {"name": "r²SCAN", "program": "our DFT code", "known_error": "On magnetic metals in our tests, it missed measured formation enthalpies by 0.08 eV per atom and volumes by 2% on average. Its competing phases and elements may have used any of our builds. Put on one zero, their energies agreed within 0.13 meV per atom in nine of ten, but about one magnetic run in fifty ended in another state."}, "notes": ["A learned potential took the relaxation's first steps, and DFT finished it. No distortion of lower symmetry was looked for, except any that an order of spins or orbitals brings, so the crystal may be unstable against one.", "The values with spin–orbit coupling rest on a further run, with no atom moved and the spins started along c. All the others leave it out. In our tests on six compounds, our DFT code and VASP differed by 0.01 eV per atom on average in the coupling's effect on the formation energy.", "The hull is built from a list of measured and predicted phases of these elements, in the same method. Most of those were relaxed by a learned potential and then loosely by DFT, which in a few left the potential's cell as it was.", "In our tests the cohesive energies of 22 transition metals missed by 0.4 eV per atom on average, and a compound carries its elements' errors in proportion.", "The states at the Fermi level are averaged over about 0.1 eV.", "A label such as Nb1 counts that element's sites, in the structure's order.", "The formation energy is relative to bcc Nb, bcc V and bcc W.", "Our list of phases has no other structure of this formula, so none was compared."], "caution": "Some of these results are doubtful; see the notes after them.", "values": {"formation_energy_eV_per_atom": -0.017, "energy_above_hull_meV_per_atom": 44, "cohesive_energy_eV_per_atom": 6.8, "band_gap_eV": 0.0, "states_at_fermi_level_per_eV_per_atom": 0.88, "unenhanced_sommerfeld_coefficient_mJ_per_K2_per_mol_of_atoms": 2.08, "density_g_per_cm3": 12.22, "volume_Å3_per_atom": 16.55, "magnetic_order": "antiferromagnetic", "kind_of_order_is_decided_in_this_method": false, "net_moment_μB_per_formula_unit": 0.0, "formation_energy_with_spin_orbit_eV_per_atom": -0.006, "band_gap_with_spin_orbit_eV": 0.0, "states_at_fermi_level_with_spin_orbit_per_eV_per_atom": 0.89, "dimensions_of_bonding": 3, "is_polar": false, "nearest_neighbours_Å": {"V–W": 2.72, "W–W": 2.72, "Nb–W": 2.76}, "neighbours": {"Nb1": "4 W (2 at 2.78 and 2 at 2.79 Å), 8 Nb (2 at 2.82, 2 at 2.85 and 4 at 3.20 Å) and 2 V at 3.12 and 3.35 Å", "Nb2": "4 W (2 at 2.76, 1 at 3.14 and 1 at 3.34 Å), 2 V at 2.79 Å and 8 Nb (2 at 2.84, 2 at 2.85 and 4 at 3.19 Å)", "Nb3": "5 W (3 at 2.78 to 2.79 and 2 at 3.15 to 3.32 Å), 1 V at 2.79 Å and 8 Nb (4 at 2.82 to 2.84 and 4 at 3.19 to 3.20 Å)", "V": "8 W (4 at 2.72 and 4 at 3.19 Å) and 6 Nb (4 at 2.79, 1 at 3.12 and 1 at 3.35 Å)", "W1": "6 W (2 at 2.72 and 4 at 3.20 Å), 2 V at 2.72 Å and 6 Nb (4 at 2.78, 1 at 3.14 and 1 at 3.34 Å)", "W2": "5 W (1 at 2.72, 2 at 2.73 and 2 at 3.20 Å), 3 V (1 at 2.72 and 2 at 3.19 Å) and 6 Nb (4 at 2.76 to 2.79 and 2 at 3.15 to 3.32 Å)"}, "lowest_mixture_of_other_formulas": [{"formula": "NbW", "space_group": "Fd-3m", "share_of_atoms": 0.667, "formation_energy_eV_per_atom": -0.058, "structure_is_from": "OQMD"}, {"formula": "Nb2V3W", "space_group": "R-3m", "share_of_atoms": 0.25, "formation_energy_eV_per_atom": -0.089, "structure_is_from": "Alexandria"}, {"formula": "Nb", "share_of_atoms": 0.083}], "energy_above_that_mixture_meV_per_atom": 44}, "structure": {"origin_choice": 2, "cell": {"a": 4.528, "b": 9.029, "c": 6.476}, "sites": [["Nb", "2a", 0.25, 0.25, 0.1325], ["Nb", "2b", 0.25, 0.75, 0.1336], ["Nb", "4e", 0.25, 0.0007, 0.8691], ["V", "2a", 0.25, 0.25, 0.6146], ["W", "2b", 0.25, 0.75, 0.6185], ["W", "4e", 0.25, 0.5012, 0.3824]], "relaxed_in": "r²SCAN", "before_relaxation": {"source": "a calculated one from the Alexandria database", "space_group": "Pmmn", "origin_choice": 2, "cell": {"a": 4.542, "b": 9.081, "c": 6.517}, "sites": [["Nb", "2a", 0.25, 0.25, 0.1316], ["Nb", "2b", 0.25, 0.75, 0.1335], ["Nb", "4e", 0.25, 0.0011, 0.869], ["V", "2a", 0.25, 0.25, 0.6154], ["W", "2b", 0.25, 0.75, 0.6186], ["W", "4e", 0.25, 0.5005, 0.3823]]}}, "notes_on_the_results": {"notes": ["The magnetic order is undecided, since the lowest states are too close to rank with confidence. DFT often gives a metal weak moments that the real one lacks, so this one's may not be real."]}, "run_times": {"relaxation_and_ground_state": ["The learned potential PET-OMat, first guess at the structure, which DFT may not use (16 atoms): 11 s on 4 vCPUs (AMD EPYC).", "Our DFT code, r²SCAN single point, 2 runs (16 atoms): 9 s (120 k-points, light settings) and 29 s (36 k-points, spin-polarised) on 4 vCPUs.", "Our DFT code, r²SCAN single point, 18 runs: from 10 s (16 atoms, 120 k-points, spin-polarised, light settings) to 91 s (32 atoms, 60 k-points, spin-polarised, light settings) on 16 vCPUs, summing to 8.7 min.", "Our DFT code, r²SCAN relaxation, 5 runs (spin-polarised): from 19 s (16 atoms, 140 k-points, 5 steps) to 91 s (16 atoms, 320 k-points, 6 steps) on 16 vCPUs, summing to 4.8 min.", "Our DFT code, r²SCAN single point with band energies (32 atoms, 168 k-points, bands at 110 k-points, spin-polarised): 2.9 min on 16 vCPUs (Intel Xeon).", "Our DFT code, r²SCAN single point with density of states (32 atoms, 48 k-points, 384-point k-mesh for the density of states, spin-polarised): 59 s on 16 vCPUs (AMD EPYC).", "Our DFT code, r²SCAN+SOC single point with density of states (32 atoms, 48 k-points, 384-point k-mesh for the density of states): 7.5 min on 16 vCPUs (Intel Xeon).", "Together these used 6.7 vCPU-hours."]}}